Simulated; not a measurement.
{"formula": "Fe2As3", "space_group": "R-3c", "property": "magnetic ordering temperature, exchange couplings and magnons", "method": {"name": "r²SCAN linear response, with a classical Monte Carlo", "program": "The DFT code and UppASD 6.0.2"}, "notes": ["The spins are turned slightly, with all the electrons free to relax, and the energy is mapped on E = −Σ J e·e over pairs of unit vectors, so a positive J favours parallel spins.", "The Curie–Weiss temperature is much rougher than an ordering temperature, and can have the wrong sign where couplings compete.", "A coupling's neighbours are the number of such pairs that an atom of its first site has, on average.", "The remaining notes are on the crystal's structure and ground state.", "r²SCAN puts the magnetic metals Cr, Fe and Co too low in energy beside many of their compounds, so one that has been made can seem unstable, most of all where that element is among its competing phases.", "r²SCAN can give a metal moments that are too large, or that the real one lacks, and can choose the wrong order."], "caution": "Some of these results are doubtful; see the notes after them.", "structure": {"cell": {"a": 5.979, "c": 15.41}, "sites": [["Fe", "12c", 0, 0, 0.1644], ["As", "18e", 0.3426, 0, 0.25]], "relaxed_in": "r²SCAN", "starting_structure": "a guess, made by putting other elements into a known structure and scaling its cell"}, "values": {"neel_temperature_K": 558, "mean_field_temperature_K": 786, "curie_weiss_temperature_K": 193, "model_keeps_the_order": true, "magnon_bandwidth_meV": 499, "fastest_magnon_speed_km_per_s": 55, "slowest_magnon_speed_km_per_s": 42, "mean_spins_with_what_they_induce_μB": {"Fe": 1.56}, "chief_couplings": [{"pair": "Fe–Fe", "distance_Å": 2.64, "neighbours": 1, "spins": "opposed", "J_meV": -15.7}, {"pair": "Fe–Fe", "distance_Å": 3.45, "neighbours": 3, "spins": "parallel", "J_meV": 47.4}, {"pair": "Fe–Fe", "distance_Å": 4.26, "neighbours": 3, "spins": "opposed", "J_meV": 4.3}, {"pair": "Fe–Fe", "distance_Å": 4.3, "neighbours": 6, "spins": "opposed", "J_meV": -11.7}, {"pair": "Fe–Fe", "distance_Å": 5.07, "neighbours": 1, "spins": "parallel", "J_meV": 5.0}, {"pair": "Fe–Fe", "distance_Å": 5.98, "neighbours": 6, "spins": "parallel", "J_meV": -5.5}, {"pair": "Fe–Fe", "distance_Å": 6.19, "neighbours": 6, "spins": "parallel", "J_meV": 1.3}]}, "ground_state": {"method": "r²SCAN", "program": "dft", "energy_above_hull_meV_per_atom": 110, "magnetic_order": "antiferromagnetic"}, "notes_on_the_results": {"notes": ["In this calculation it is a metal.", "All of one atom's couplings add up to: Fe +203 meV. In such a sum each counts as positive where it favours this order. The model fades them out between 12 and 24 Å, and each sum is of the faded ones, though the chief couplings are given whole. In the model, parallel spins lie 77 meV per spin above this order, with the structure held.", "In the model this order is stable against every small turn, so no spiral, canting or other order lies lower.", "The magnons are from linear spin-wave theory without anisotropy. The higher magnons would be broadened by the electrons' spin flips.", "The response is on a k-mesh of 729 points, with a smearing of 0.1 eV.", "A metal's distant couplings converge slowly. In our test on 142 metals of up to 16 atoms, by the force theorem, a k-mesh 1.5 times as fine, with the couplings faded out by 36 Å, changed the mean-field temperature by a median 1%. It changed those stiffnesses and magnon speeds that we would give as values by a median 3%, and one in ten by over 14%, and it reversed the order's stability against small turns in 9 of the metals."]}, "run_times": {"this_property": ["r²SCAN single point (10 atoms, 98 k-points, spin-polarised, light settings): 9 s on 4 vCPUs (Intel Xeon).", "r²SCAN single point with exchange couplings (10 atoms, 9×9×9 k-mesh, spin-polarised): 7.2 min on 8 vCPUs (Intel Xeon).", "UppASD, classical Heisenberg Monte Carlo temperature scan with the model's ground state and spin waves (4 spins and 2,922 couplings per cell, supercells of some thousands of spins): 8.5 min on 4 vCPUs (AMD EPYC).", "Together these used 92 vCPU-minutes."]}}